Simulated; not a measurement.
{"material": "amorphous Al₉₄Y₆ oxide", "family": "amorphous high-κ oxides", "design": {"base": "Al", "second": "Y", "second_percent": 6, "third": null, "third_percent": 0, "fourth": null, "fourth_percent": 0, "nitrogen": 0}, "nominal_atomic_percent": {"Al": 37.6, "O": 60.0, "Y": 2.4}, "method": "One cell of this glass, which learned potentials quenched from the melt and DFT then relaxed. One cell's values scatter about the glass's. Springs kept the hot anions from pairing. So fast a quench leaves more disorder than a real glass has, and the composition may really crystallise or unmix. VASP then calculated the cells in r²SCAN+rVV10 at one k-point, without spin. A cell counts as relaxed if no force is over 0.15 eV/Å. A learned potential proposes how the ions follow a strain or a field, and directions in which it slides are pinned. That can leave one cell's modulus a fifth too high. The moduli are Voigt's averages, an upper bound. Neighbours are counted within 1.32 times the cation's usual distance to its three nearest anions, and their means are over the cations. The mean bond length averages each kind of bond's median. The formation energy is from the elements' crystals and molecules, whose runs had their own cutoff and k-meshes, with no correction. The electrons' responses are plain r²SCAN's. The spectrum is of independent electrons on a finer mesh, with the empty bands raised by HSE06's shift. Tauc's line is fitted where α is 30,000 to 200,000 per cm, and no gap is given where it ends well below the cells' lowest transitions. The index is at 633 nm, from ε∞ in a finite field, with that spectrum's dispersion.", "check_against_measurements": {"summary": "Against measurements on dense films and bulk glasses of oxides and oxynitrides, this method's mean error, and its root-mean-square error in a change, were: density 1% low and 5% (45 cases); Young's modulus 18% low and 21% (29 cases); index 1% high and 3% (34 cases); dielectric constant κ 3% low and 37% (76 cases); Tauc gap 13% low and 23% (31 cases, and 1 with no value). Over amorphous materials of all sorts, they were 1% high and 2% for 50 bond lengths, and 1% high and 13% for 53 coordination numbers. No formation energy or thermal conductivity was compared.", "properties": {"density": {"bar": "met", "least_change_taken_as_resolved": "12%"}, "Young's modulus": {"bar": "missed, with an error in a change of 21% (23% among films), against a bar of 11% and 64% for predicting no change", "least_change_taken_as_resolved": "26%"}, "refractive index": {"bar": "missed, with an error in a change of 4.1% among films, against a bar of 3.5% and 19% for predicting no change", "least_change_taken_as_resolved": "7%"}, "dielectric constant κ": {"bar": "missed, with an error in a change of 37% (45% among films), against a bar of 15% and 90% for predicting no change", "least_change_taken_as_resolved": "57%"}, "Tauc gap": {"bar": "missed, with an error in a change of 23%, against a bar of 9% and 39% for predicting no change", "least_change_taken_as_resolved": "26%"}, "mean bond length": {"bar": "missed, with an error in a change of 2.7% among films, against a bar of 2% and 22% for predicting no change", "least_change_taken_as_resolved": "4%"}, "mean coordination number": {"bar": "missed, with an error in a change of 13% (15% among films), against a bar of 10% and 69% for predicting no change", "least_change_taken_as_resolved": "17%"}}}, "atoms_in_the_cell": {"Al": 38, "O": 60, "Y": 2}, "density_g_per_cm3": 3.182, "youngs_modulus_gpa": 152.715, "mean_coordination": 4.675, "mean_bond_length_angstrom": 1.839, "formation_energy_ev_per_atom": -3.273, "static_dielectric_constant": 8.34, "refractive_index": 1.668, "tauc_gap_ev": 5.856, "bulk_modulus_gpa": 112.566, "shear_modulus_gpa": 59.941, "electronic_dielectric_constant": 2.74, "hse06_gap_between_levels_at_gamma_ev": 5.467, "failures": [], "structure_from_the_learned_potential": {"cubic_cell_side_angstrom": 10.448, "positions_angstrom": {"Al": [[4.196, 3.632, 2.83], [8.089, 3.053, 5.367], [6.37, 0.455, 5.533], [7.356, 1.199, 8.02], [10.089, 2.213, 8.913], [1.074, 5.19, 8.738], [7.415, 8.938, 7.611], [1.915, 8.277, 7.376], [1.365, 8.902, 3.295], [0.114, 4.957, 5.924], [5.933, 2.197, 0.489], [3.033, 9.179, 10.007], [4.488, 7.336, 5.75], [3.698, 9.921, 5.073], [9.88, 4.648, 0.255], [3.811, 3.136, 8.857], [0.079, 2.353, 2.46], [9.717, 10.175, 0.829], [2.325, 1.086, 8.028], [7.747, 6.336, 4.975], [2.401, 5.862, 3.808], [3.0, 1.526, 0.821], [0.449, 7.581, 0.613], [10.155, 9.759, 8.611], [3.052, 5.235, 6.925], [6.541, 4.673, 10.127], [7.777, 0.841, 2.707], [3.874, 2.404, 5.819], [9.156, 8.321, 2.802], [9.877, 5.392, 3.093], [5.526, 6.955, 8.981], [8.344, 4.568, 8.074], [2.164, 1.464, 3.803], [5.864, 5.142, 6.681], [7.153, 3.852, 2.852], [6.338, 8.703, 3.529], [0.831, 2.417, 5.919], [9.702, 8.078, 5.805]], "O": [[0.364, 9.175, 1.866], [3.839, 1.886, 7.569], [7.222, 1.817, 6.263], [2.125, 9.746, 8.545], [5.485, 8.371, 2.055], [7.757, 7.665, 3.701], [10.226, 0.703, 9.833], [4.295, 2.564, 1.393], [5.021, 8.731, 4.719], [0.512, 1.976, 4.144], [10.271, 8.757, 4.257], [0.358, 3.604, 9.642], [3.236, 6.119, 5.315], [9.995, 5.167, 7.671], [3.14, 8.699, 6.225], [6.267, 10.129, 7.089], [2.612, 1.965, 9.623], [9.592, 6.365, 5.317], [1.806, 6.552, 7.616], [9.97, 8.709, 10.018], [2.163, 7.933, 0.382], [3.289, 2.802, 4.096], [4.454, 8.235, 9.715], [1.72, 1.756, 2.005], [8.21, 5.075, 3.614], [3.71, 10.401, 0.569], [6.01, 6.381, 5.386], [4.607, 6.542, 7.43], [0.839, 5.12, 4.101], [8.464, 2.689, 8.358], [9.75, 3.351, 5.767], [2.302, 1.284, 5.773], [7.558, 4.561, 6.212], [6.636, 5.336, 8.311], [7.133, 10.264, 4.062], [2.817, 4.57, 8.642], [3.325, 5.133, 2.491], [7.912, 2.435, 3.675], [6.876, 8.121, 9.026], [5.656, 4.029, 3.609], [8.043, 7.981, 6.32], [6.901, 3.611, 1.136], [1.659, 4.049, 6.347], [2.31, 7.472, 3.118], [8.58, 10.252, 8.003], [8.245, 9.444, 1.698], [4.482, 4.035, 6.502], [9.373, 1.18, 1.888], [2.53, 10.153, 3.739], [0.648, 1.609, 7.575], [0.232, 8.786, 7.118], [5.378, 3.363, 9.595], [5.481, 6.011, 0.074], [6.409, 0.943, 1.656], [6.508, 1.036, 9.579], [8.349, 4.89, 9.92], [4.731, 0.916, 5.174], [9.888, 6.838, 2.049], [0.502, 5.988, 10.257], [10.046, 4.008, 1.916]], "Y": [[3.952, 6.978, 1.364], [6.118, 9.572, 0.298]]}}, "structure_relaxed_by_dft": {"cubic_cell_side_angstrom": 10.412, "positions_angstrom": {"Al": [[4.185, 3.601, 2.828], [8.058, 3.05, 5.358], [6.346, 0.45, 5.517], [7.317, 1.209, 7.999], [10.052, 2.207, 8.882], [1.078, 5.17, 8.708], [7.381, 8.908, 7.586], [1.899, 8.25, 7.351], [1.365, 8.873, 3.277], [0.129, 4.943, 5.909], [5.906, 2.179, 0.495], [3.032, 9.16, 9.959], [4.464, 7.327, 5.725], [3.679, 9.914, 5.074], [9.853, 4.64, 0.268], [3.806, 3.12, 8.83], [0.055, 2.345, 2.469], [9.679, 10.14, 0.814], [2.331, 1.077, 7.942], [7.719, 6.314, 4.96], [2.399, 5.828, 3.787], [2.966, 1.525, 0.802], [0.444, 7.562, 0.601], [10.112, 9.734, 8.569], [3.049, 5.222, 6.9], [6.525, 4.656, 10.1], [7.752, 0.834, 2.703], [3.879, 2.414, 5.79], [9.127, 8.299, 2.784], [9.836, 5.381, 3.104], [5.517, 6.924, 8.952], [8.318, 4.569, 8.055], [2.149, 1.449, 3.776], [5.844, 5.143, 6.65], [7.133, 3.821, 2.853], [6.319, 8.67, 3.527], [0.816, 2.395, 5.9], [9.661, 8.053, 5.777]], "O": [[0.359, 9.148, 1.853], [3.859, 1.887, 7.533], [7.19, 1.814, 6.249], [2.12, 9.715, 8.499], [5.471, 8.324, 2.057], [7.74, 7.638, 3.686], [10.183, 0.702, 9.797], [4.263, 2.558, 1.383], [5.007, 8.726, 4.716], [0.498, 1.935, 4.144], [10.239, 8.733, 4.239], [0.356, 3.596, 9.606], [3.222, 6.1, 5.293], [9.963, 5.163, 7.643], [3.12, 8.664, 6.195], [6.216, 10.089, 7.072], [2.595, 1.948, 9.56], [9.573, 6.343, 5.274], [1.795, 6.523, 7.573], [9.922, 8.68, 9.971], [2.151, 7.918, 0.361], [3.246, 2.796, 4.088], [4.446, 8.21, 9.667], [1.693, 1.751, 1.992], [8.167, 5.057, 3.605], [3.701, 10.374, 0.568], [5.978, 6.367, 5.342], [4.597, 6.525, 7.399], [0.847, 5.077, 4.088], [8.428, 2.692, 8.337], [9.716, 3.347, 5.752], [2.302, 1.247, 5.785], [7.538, 4.566, 6.191], [6.61, 5.325, 8.285], [7.132, 10.223, 4.063], [2.821, 4.561, 8.62], [3.345, 5.111, 2.486], [7.923, 2.421, 3.668], [6.869, 8.087, 9.003], [5.644, 3.927, 3.645], [8.007, 7.938, 6.301], [6.875, 3.594, 1.143], [1.662, 4.018, 6.337], [2.291, 7.434, 3.097], [8.542, 10.233, 7.954], [8.209, 9.41, 1.684], [4.474, 4.031, 6.47], [9.33, 1.175, 1.871], [2.526, 10.119, 3.722], [0.626, 1.584, 7.539], [0.22, 8.759, 7.089], [5.37, 3.346, 9.562], [5.461, 5.991, 0.082], [6.366, 0.941, 1.681], [6.492, 1.025, 9.561], [8.324, 4.884, 9.898], [4.727, 0.937, 5.128], [9.857, 6.813, 2.041], [0.513, 5.97, 10.223], [10.009, 3.996, 1.923]], "Y": [[3.931, 6.952, 1.351], [6.104, 9.526, 0.309]]}}, "run_times": ["melt and quench on the learned potential PET-MAD-S 1.6 (with VASP's single points, to correct its pressure), 6 runs (100 atoms): 6,319 to 8,165 s each on 4 vCPUs (AMD EPYC).", "r²SCAN+rVV10 relaxation in VASP, 6 runs (100 atoms): 218 to 475 s each on 16 vCPUs (AMD EPYC).", "r²SCAN response to a field in VASP, 4 runs (100 atoms): 601 to 1,425 s each on 16 vCPUs (AMD EPYC, Intel Xeon).", "r²SCAN+rVV10 force constants in VASP, 4 runs (100 atoms): 387 to 879 s each on 16 vCPUs (AMD EPYC).", "r²SCAN+rVV10 elastic constants in VASP, 6 runs (100 atoms): 764 to 1,032 s each on 16 vCPUs (AMD EPYC).", "HSE06 levels in VASP, 4 runs (100 atoms): 126 to 198 s each on 16 vCPUs (AMD EPYC, Intel Xeon).", "r²SCAN optical spectrum in VASP, 4 runs (100 atoms): 409 to 784 s each on 16 vCPUs (AMD EPYC)."]}